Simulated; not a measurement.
{"formula": "CaBi2O4", "space_group": "Imma", "property": "spin–orbit splittings at the band edges", "method": {"name": "r²SCAN with spin–orbit coupling", "program": "dft", "known_error": "In our tests on 11 semiconductors with no atom heavier than tellurium, r²SCAN's split-off energies were typically 5% under the measured ones (in Carrier and Wei, arXiv:cond-mat/0403409), while its gaps are usually too narrow, and its spin splittings have had only one test against measurement (Sakano et al., arXiv:1205.3005)."}, "notes": ["The bands, and so the gap, were made self-consistent with spin–orbit coupling, with no atom moved.", "The crystal has an inversion, which with time reversal keeps every level twofold, so no band's spins are split.", "Coordinates of k are in the reciprocal axes of the conventional cell.", "The remaining notes are on the crystal's structure and ground state.", "The gap in r²SCAN is typically 20 to 30% too narrow, by our tests.", "With spin–orbit coupling a gap in r²SCAN is usually too narrow, so it needn't be nearer the real one than the gap without."], "values": {"r²SCAN_gap_without_the_coupling_eV": 1.95, "r²SCAN_gap_with_the_coupling_eV": 1.49, "valence_top_at": "near k = (0.48, 0.01, 0.02)", "conduction_bottom_at": "zone-boundary point k = (0, 0, 1)", "valence_spin_splitting_meV": 0, "valence_spin_splitting_coefficient_α_eV_Å": 0, "conduction_spin_splitting_meV": 0, "conduction_spin_splitting_coefficient_α_eV_Å": 0}, "structure": {"cell": {"a": 6.867, "b": 7.062, "c": 9.791}, "sites": [["Ca", "4a", 0, 0, 0], ["Bi", "4c", 0.25, 0.25, 0.25], ["Bi", "4e", 0, 0.25, 0.6255], ["O", "8h", 0, 0.0168, 0.241], ["O", "8i", 0.2365, 0.25, 0.0076]], "relaxed_in": "r²SCAN", "starting_structure": "a calculated one from the Alexandria database"}, "ground_state": {"method": "r²SCAN", "program": "dft", "energy_above_hull_meV_per_atom": 119, "magnetic_order": "none"}, "notes_on_the_results": {"notes": ["Without the coupling, neither edge is a threefold level that lies clear of the other bands, so no split-off energy is given.", "The remaining notes are on the crystal's structure and ground state.", "The crystal lies 119 meV per atom above another structure of this formula, one from the Materials Project in space group C2/c."]}, "run_times": {"this_property": ["r²SCAN+SOC single point with band energies (14 atoms, 48 k-points, with a search for the band edges over many further k-points): 21 s on 16 vCPUs (AMD EPYC)."]}}